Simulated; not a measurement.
{"formula": "SnCl4", "space_group": "P2_1/c", "property": "relaxed structure and formation energy", "method": {"name": "r²SCAN+rVV10", "program": "dft", "known_error": "On crystals of molecules or chains in our tests, it missed measured formation enthalpies by 0.07 eV per atom and volumes by 3% on average. Its competing phases and elements may have used any of our builds. Put on one zero, their energies agreed within 0.13 meV per atom in nine of ten, but about one magnetic run in fifty ended in another state."}, "notes": ["A learned potential took the relaxation's first steps, and DFT finished it. No distortion of lower symmetry was looked for, except any that an order of spins or orbitals brings, so the crystal may be unstable against one.", "The values with spin–orbit coupling rest on a further run, with no atom moved. All the others leave it out.", "The hull is built from a list of measured and predicted phases of these elements, in the same method. Most of those were relaxed by a learned potential and then loosely by DFT, which in a few left the potential's cell as it was.", "The cohesive energy is relative to free atoms, and not to free molecules.", "A label such as Cl1 counts that element's sites, in the structure's order.", "The formation energy is relative to grey Sn and Cl₂ molecules.", "In a crystal of molecules, the gap in r²SCAN+rVV10 was typically 35 to 45% narrower than by G₀W₀ in our tests."], "structure": {"cell": {"a": 9.62, "b": 6.519, "c": 9.727, "beta": 102.24}, "sites": [["Sn", "4e", 0.2479, 0.0807, 0.3733], ["Cl", "4e", 0.058, 0.077, 0.1842], ["Cl", "4e", 0.1878, 0.5871, 0.0601], ["Cl", "4e", 0.3128, 0.0873, 0.9346], ["Cl", "4e", 0.436, 0.5861, 0.8104]], "relaxed_in": "r²SCAN+rVV10", "before_relaxation": {"source": "a calculated one from the Materials Project", "space_group": "P2_1/c", "cell": {"a": 9.968, "b": 6.787, "c": 10.089, "beta": 102.99}, "sites": [["Sn", "4e", 0.2481, 0.0759, 0.3711], ["Cl", "4e", 0.0621, 0.0728, 0.1888], ["Cl", "4e", 0.1914, 0.5838, 0.0517], ["Cl", "4e", 0.3106, 0.1048, 0.9305], ["Cl", "4e", 0.4289, 0.5844, 0.8109]]}}, "values": {"formation_energy_eV_per_atom": -1.183, "energy_above_hull_meV_per_atom": 0, "cohesive_energy_eV_per_atom": 2.93, "band_gap_eV": 3.75, "gap_is_direct": true, "least_direct_gap_eV": 3.75, "density_g_per_cm3": 2.9, "volume_Å3_per_atom": 29.81, "magnetic_order": "none", "formation_energy_with_spin_orbit_eV_per_atom": -1.18, "band_gap_with_spin_orbit_eV": 3.73, "least_direct_gap_with_spin_orbit_eV": 3.73, "dimensions_of_bonding": 0, "is_polar": false, "nearest_neighbours_Å": {"Sn–Cl": 2.3}, "neighbours": {"Sn": "4 Cl at 2.30 Å [SnCl₄ tetrahedron]", "Cl1": "1 Sn at 2.30 Å", "Cl2": "1 Sn at 2.30 Å", "Cl3": "1 Sn at 2.30 Å", "Cl4": "1 Sn at 2.30 Å"}, "lowest_mixture_of_other_formulas": [{"formula": "Sn3Cl8", "space_group": "F-43c", "share_of_atoms": 0.733, "formation_energy_eV_per_atom": -1.054, "structure_is_by_analogy": true}, {"formula": "Cl2", "space_group": "Cmce", "share_of_atoms": 0.267, "formation_energy_eV_per_atom": -0.207, "structure_is_from": "the Materials Project"}], "energy_above_that_mixture_meV_per_atom": -355}, "notes_on_the_results": {"notes": ["The strongest bonds, judged by their lengths, form separate SnCl₄ groups, and the shortest contact between those is Cl–Cl at 3.66 Å.", "Another structure of this formula, one built by analogy in space group C2/c, lies 1 meV per atom below the crystal, which counts as a tie, and has nearly the same volume.", "No moments survive from a start with parallel spins.", "The band gap is direct, at Γ."]}, "run_times": {"relaxation_and_ground_state": ["r²SCAN+rVV10 single point (20 atoms, 18 k-points, spin-polarised): 9 s on 16 vCPUs (AMD EPYC).", "r²SCAN+rVV10 single point (20 atoms, 12 k-points): 12 s on 4 vCPUs (AMD EPYC).", "r²SCAN+rVV10 relaxation, 2 runs (20 atoms): 14 s (18 k-points, 7 steps) and 16 s (72 k-points, 2 steps) on 16 vCPUs (AMD EPYC).", "r²SCAN+rVV10 single point with band energies, 2 runs (20 atoms, 18 k-points): 7 s (bands at 5 k-points) and 18 s (bands at 66 k-points) on 16 vCPUs (AMD EPYC).", "r²SCAN+rVV10+SOC single point with band energies (20 atoms, 12 k-points, bands at 14 k-points): 18 s on 16 vCPUs (AMD EPYC).", "Together these used 23 vCPU-minutes."]}}